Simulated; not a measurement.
{"step": "NH* + O* → OH* + N*", "face": "HfSi(210)", "about": "Part of a network of reactions for the thermal atomic layer deposition of HfSi on itself. The slab was cut from the crystal at rev-vdW-DF2's lattice (a = 6.878, b = 3.778, c = 5.234 Å), and is 6.0 Å thick, with its lowest 42% of atoms held and Si outermost. In rev-vdW-DF2 it had the lowest surface energy of 39 endings of 9 low-index faces that aren't polar, each in its smallest cell, at chemical potentials midway between those of the film's equilibria with its two neighbouring solids. In rev-vdW-DF2's tests of this slab with Cl, CO and an adatom, a finer k-mesh than the energies' moved an energy of adsorption by up to 0.004 eV (0.2%), a wider cell (where the site was the same) by 0.009 eV (0.5%), and more held layers by 0.07 eV (4.1%), where the percentages are of those energies' mean size.", "method": "Plane-wave PAW DFT in our DFT code. rev-vdW-DF2 made the structures and vibrations, from starts that learned potentials proposed, and r²SCAN+rVV10, optB88-vdW and RPBE are single points on those structures. optB88-vdW is close kin to rev-vdW-DF2, so their agreement shows little, and RPBE has no dispersion, so it binds large fragments too weakly. A star marks what is adsorbed. Each fragment is alone in its cell on a clean face, where a film that grows is crowded and rough. Energies are electronic, with no zero-point energy unless they say so. The slab is Hf24Si24, with its lowest 20 atoms held, in a cell of 1.07 nm² by 22.5 Å, with a dipole correction. Its k-mesh is 2×2 shifted for structures and 3×3 for energies, which are extrapolated from a Gaussian smearing of 0.2 eV. Each energy had a search for lower electronic states. rev-vdW-DF2's also tested for a magnet, and the other methods have spin only where it found one. Wavenumbers are with the slab held still, so by the reduced mass the stretch of a bond to one of its atoms is too low, by up to about half where that atom is much the lighter. Reactants and products are each at their lowest found, and apart, from runs that aren't among those timed here. Atoms count as bonded within 1.22 times the sum of their covalent radii plus 0.1 Å, and hollows of different stacking aren't told apart.", "search": "The learned potential PET-MAD began 18 scans and 40 guesses with the bonds half made, and refined the lowest, which it also tried at 24 other places. Another learned potential climbed from 32 copies of the lowest tops. DFT tried 3 of the lowest paths, and a lower one may exist. Moves between sites and conformers are taken to be faster than the step. One calculator jumped between all these structures, which is the likely cause of any warning on its trajectory's energy.", "known_errors": ["Against 15 barriers of small molecules on Ru, Rh, Ir and NiAl, derived from measurements (three are those of functionals that match molecular beams, one of them RPBE), the mean absolute error was 0.41 eV (46% of the mean size) in rev-vdW-DF2, 0.50 (55%) in r²SCAN+rVV10, 0.35 (39%) in optB88-vdW and 0.16 (18%) in RPBE. On average rev-vdW-DF2 put the 7 from the gas 0.56 eV (77%) too low, the 5 splittings on the surface 0.29 eV (31%) too low and the 3 recombinations 0.28 eV (22%) too high. In rev-vdW-DF2, 29 differences between them of over 0.2 eV (0.87 on average) were 58% off, and 86% had the right sign. So rev-vdW-DF2 missed our pass mark (0.2 eV and 25%, with differences under 50% off and 85% right in sign). RPBE met it. Trends between faces are barely tested. No measured case had a halogen, a precursor or a large ligand, or was on Mo or a silicide.", "A random 162 steps were searched again on PET-MAD alone, about three times as hard and from another seed. In rev-vdW-DF2 its top was over 0.1 eV lower (about 14% of a typical barrier) in 24, and that much higher in 11. Only 10 of the lower ones were converged saddles that lead to the products, and those were at most 0.5 eV lower.", "As a test of the program alone, VASP made r²SCAN+rVV10 single points on the same structures for 1099 steps of smaller fragments without spin. Its barriers differed from our DFT code's by a mean 0.004 eV (0.6% of their mean size), and by at most 0.03."], "outcome": "The top is a saddle that was converged on DFT's forces, with a negative curvature along its mode. DFT relaxations from its two sides gave the structures before and after it. Those could stop at 0.05 eV/Å, so either may be a shelf and no true minimum.", "top_above_the_reactants_eV": {"rev-vdW-DF2": 1.8, "r²SCAN+rVV10": 1.92, "optB88-vdW": 1.85, "RPBE": 1.84, "range": "0.12 eV, 6% of their mean size (0.12 eV without RPBE)"}, "reaction_energy_eV": {"rev-vdW-DF2": 1.11, "r²SCAN+rVV10": 1.2, "optB88-vdW": 1.07, "RPBE": 0.84, "range": "0.36 eV, 34% of their mean size (0.13 eV without RPBE)", "signs": "agree"}, "rates": {"about": "By transition-state theory, at kT/h over the highest in free energy of the top and the two sides, with no tunnelling, diffusion or count of equivalent paths. Where two fragments meet, a constant is per site, and is to be multiplied by both coverages. The adsorbate's atoms vibrate harmonically on a rigid slab, with imaginary modes and those under 50 cm⁻¹ raised to that, which understates the entropy of what is loosely bound.", "°C": [200, 300, 400], "forward": {"rev-vdW-DF2_zero_point_change_to_the_top_eV": -0.12, "rev-vdW-DF2_prefactor_over_the_top_at_300_°C_per_s": "7.8e+12", "log10_rate_constant_per_s": {"rev-vdW-DF2": [-5.1, -1.9, 0.3], "r²SCAN+rVV10": [-6.4, -3.0, -0.6], "optB88-vdW": [-5.5, -2.3, 0.0], "RPBE": [-5.5, -2.2, 0.0], "range": [1.3, 1.1, 0.9], "range_without_RPBE": [1.3, 1.1, 0.9]}}, "backward": {"rev-vdW-DF2_zero_point_change_to_the_top_eV": -0.08, "rev-vdW-DF2_prefactor_over_the_top_at_300_°C_per_s": "5.8e+11", "log10_rate_constant_per_s": {"rev-vdW-DF2": [5.3, 6.4, 7.2], "r²SCAN+rVV10": [4.9, 6.1, 6.9], "optB88-vdW": [4.4, 5.6, 6.5], "RPBE": [2.0, 3.7, 4.8], "range": [3.3, 2.7, 2.4], "range_without_RPBE": [0.9, 0.8, 0.7]}}}, "in_rev-vdW-DF2": {"apart": {"NH*": "N to 2 Hf and 1 Si", "O*": "O to 2 Hf and 1 Si", "N*": "N to 2 Hf and 1 Si", "OH*": "O to 1 Hf"}, "along_the_path": {"before": {"eV_against_the_top_on_the_structures_mesh": -1.45, "parting_N1–H2_Å": 1.02, "forming_H2–O3_Å": 2.8, "bonded": "N to 2 Hf and 1 Si; O to 2 Hf and 1 Si"}, "top": {"eV_against_the_top_on_the_structures_mesh": 0.0, "parting_N1–H2_Å": 1.48, "forming_H2–O3_Å": 1.15, "bonded": "N to 2 Hf and 1 Si; H to 1 Hf; O to 2 Hf and 1 Si"}, "after": {"eV_against_the_top_on_the_structures_mesh": -0.44, "parting_N1–H2_Å": 2.71, "forming_H2–O3_Å": 0.98, "bonded": "N to 2 Hf and 1 Si; O to 2 Hf"}}, "at_the_top": {"bonds_to_the_slab_Å": {"N1–Si(s)": [1.78], "N1–Hf(s)": [2.13, 2.21], "H2–Hf(s)": [2.21], "O3–Si(s)": [1.9], "O3–Hf(s)": [2.18, 2.3]}, "own_bonds_Å": {"H2–O3": 1.15}, "bader_charge_e": -2.66, "bader_charges_e": {"N1": -1.82, "H2": 0.56, "O3": -1.4}, "work_function_eV": {"clean": 4.4, "with_it": 4.48}, "d_band_centre_of_the_bonded_atoms_when_clean_eV": 1.4, "largest_move_of_a_slab_atom_Å": 0.29, "wavenumbers_cm-1": "1056i 289 339 389 439 556 681 1138 1539", "structure_Å": "N1 0.00 0.00 0.68; H2 1.42 -0.16 1.05; O3 2.48 -0.26 0.61; Hf(s) 1.00 -1.30 -0.80; Hf(s) -1.87 0.07 -0.32; Si(s) 0.29 1.65 0.07; Si(s) 2.61 1.06 -0.76; Hf(s) 4.26 -1.07 -0.35"}}, "run_times": ["a search for a fragment's poses with the learned potential PET-MAD (50 atoms): 73 s on 16 vCPUs (AMD EPYC).", "a search for a step's saddles with the learned potential PET-MAD (51 atoms): 495 s on 16 vCPUs (Intel Xeon).", "rev-vdW-DF2 search for a saddle and its ends in our DFT code, with the learned potential PET-MAD choosing the steps (51 atoms): 776 s on 16 vCPUs (Intel Xeon).", "rev-vdW-DF2 relaxation of a slab in our DFT code (48 atoms): 69 s on 16 vCPUs (Intel Xeon).", "rev-vdW-DF2 single point on a slab in our DFT code, with a search for lower electronic states, 3 runs (48 to 51 atoms): 25 to 248 s each on 16 vCPUs (Intel Xeon).", "r²SCAN+rVV10 single point on a slab in our DFT code, with a search for lower electronic states, 2 runs (48 to 51 atoms): 90 to 136 s each on 16 vCPUs (AMD EPYC).", "optB88-vdW single point on a slab in our DFT code, with a search for lower electronic states, 2 runs (48 to 51 atoms): 50 to 63 s each on 16 vCPUs (AMD EPYC).", "RPBE single point on a slab in our DFT code, with a search for lower electronic states, 2 runs (48 to 51 atoms): 24 to 30 s each on 16 vCPUs (AMD EPYC).", "searches for saddles and their ends with a learned potential, and not DFT (51 atoms): 4 s on one shared H100.", "rev-vdW-DF2 force constants of an adsorbate by finite differences in our DFT code (51 atoms): 317 s on 16 vCPUs (Intel Xeon)."]}